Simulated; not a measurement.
{"material": "amorphous Sb₂₅Ge₁₀Se₅₅Te₁₀", "nominal_atomic_percent": {"Ge": 10.0, "Sb": 25.0, "Se": 55.0, "Te": 10.0}, "how_its_cells_were_made": "A learned potential (a NEP) cooled 6 melts of about 100 atoms (starting temperature 1200 K) at 0.7 to 2.1 K/ps, under 0.3 GPa, and another, PET-MAD, annealed them. VASP, in r²SCAN+rVV10 without spin, then relaxed each glass's atoms and volume at 0 K. The melts were cooled under a load, which was chosen to bring six trial glasses near their measured densities. So fast a quench leaves more disorder than a real glass has, and the composition may really crystallise or unmix.", "cell": "Number 2 of 6. One cell's values scatter about the glass's.", "atoms_in_the_cell": {"Ge": 10, "Sb": 26, "Se": 56, "Te": 10}, "structure": {"method": "A learned potential's quench, last relaxed in r²SCAN+rVV10 by our DFT code.", "cubic_cell_side_angstrom": 14.723, "positions_angstrom": {"Ge": [[12.33, 10.97, 12.62], [6.28, 4.55, 12.23], [0.93, 1.37, 9.56], [14.21, 5.68, 2.63], [11.92, 10.42, 8.81], [9.81, 0.46, 5.57], [14.45, 11.13, 3.4], [7.25, 1.12, 12.63], [7.52, 10.27, 1.35], [14.2, 7.66, 8.5]], "Sb": [[2.78, 8.58, 6.73], [5.78, 7.57, 9.7], [6.49, 11.1, 4.85], [13.89, 3.94, 13.32], [4.43, 11.24, 9.31], [7.94, 7.04, 3.59], [5.65, 5.58, 6.24], [2.0, 13.0, 11.33], [4.27, 9.05, 2.1], [3.73, 0.92, 7.76], [13.96, 8.88, 14.69], [1.37, 1.01, 2.3], [10.81, 1.87, 13.36], [12.04, 12.06, 5.68], [9.13, 7.7, 7.95], [5.08, 2.42, 4.21], [1.02, 6.52, 5.59], [1.71, 6.48, 11.96], [10.92, 0.51, 8.78], [3.06, 4.65, 0.2], [8.07, 0.66, 2.7], [10.94, 4.62, 3.5], [13.1, 4.23, 7.87], [6.93, 12.48, 12.79], [2.26, 13.03, 5.01], [12.88, 13.45, 0.91]], "Se": [[9.73, 6.85, 5.5], [0.21, 11.15, 1.08], [12.36, 13.27, 13.11], [12.49, 10.05, 4.04], [9.61, 13.56, 3.84], [13.37, 7.52, 6.34], [8.82, 5.09, 2.05], [2.2, 3.96, 12.49], [5.75, 11.65, 2.3], [5.9, 3.04, 6.68], [0.33, 5.51, 9.03], [1.77, 10.47, 4.44], [1.39, 14.32, 8.08], [1.34, 9.09, 8.84], [12.13, 6.5, 1.99], [0.06, 0.31, 0.14], [11.45, 4.24, 14.12], [1.07, 0.63, 11.79], [6.03, 2.46, 11.11], [11.47, 9.55, 14.3], [14.04, 4.07, 4.34], [0.91, 7.48, 3.16], [2.63, 2.91, 9.03], [3.75, 6.32, 7.84], [5.88, 14.51, 14.02], [7.28, 5.76, 8.5], [0.42, 4.11, 1.01], [10.23, 10.41, 7.2], [2.79, 13.54, 2.51], [5.7, 4.45, 14.51], [4.62, 12.32, 6.2], [13.64, 11.65, 7.75], [6.94, 9.29, 7.32], [3.42, 2.08, 1.1], [10.99, 0.75, 1.01], [4.5, 13.51, 10.54], [9.07, 9.39, 2.9], [2.61, 7.23, 14.27], [6.11, 0.03, 4.26], [13.45, 2.3, 9.68], [10.91, 11.4, 10.73], [8.44, 2.67, 14.0], [8.66, 14.55, 7.53], [5.31, 8.79, 4.5], [14.53, 10.06, 12.41], [3.44, 5.11, 4.43], [13.84, 6.38, 12.61], [4.62, 5.73, 11.07], [12.4, 8.33, 9.86], [12.03, 0.73, 6.39], [6.26, 8.47, 0.44], [8.68, 14.27, 11.64], [8.7, 11.7, 14.61], [8.97, 2.41, 4.48], [14.08, 13.36, 4.2], [2.43, 12.95, 13.87]], "Te": [[4.22, 11.09, 13.96], [8.63, 5.67, 12.32], [10.99, 5.07, 9.57], [2.58, 1.66, 5.3], [7.23, 11.14, 9.09], [9.47, 2.92, 8.65], [3.72, 9.64, 11.67], [8.12, 8.21, 11.29], [12.58, 2.43, 2.61], [4.62, 6.02, 2.41]]}}, "density": {"method": "The volume that VASP's r²SCAN+rVV10 gave after the learned potential's quench.", "known_error": "It was about 4% under the measured density in 32 chalcogenide glasses and films.", "g_per_cm3": 4.99}, "thermal_conductivity": {"method": "Calculated by the harmonic theory of Allen and Feldman, in r²SCAN+rVV10 without spin, by our plane-wave PAW DFT code. That relaxed the cell's atoms again at its volume, to 0.003 eV/Å, and found its force constants by perturbation theory, at 300 eV and Γ. They were interpolated to 4×4×4 wavevectors. The long-ranged forces of the Born charges are left out in this cell, where the filled and empty levels at that k-point, which may be a defect's, lie within 0.5 eV, and the levels there are smeared by 0.05 eV. A mode's diffusivity sums its couplings to the others by the heat flux, and we gave that sum's delta function a Gaussian's standard deviation of 0.34 meV, which is four spacings of the lower half of the modes. The modes have Bose–Einstein statistics, and the structure is frozen at every temperature. Anharmonicity, the long free paths of sound waves, any electrons' heat and a film's interfaces are left out.", "known_error": "It usually reads low, and it failed its check on changes. For about 35 chalcogenide glasses and films at room temperature, it gave a median of about 0.75 of the measured value, and 0.6 to 1.15 for eight in ten. Most bulk selenides read about 0.7, as did Ge₂Sb₂Te₅, the best-measured film, while one laboratory's films and two Te-rich glasses mostly read high. It followed the changes among bulk Ge–Ga–Se glasses, but among like tellurides it did worse than assuming none. Other temperatures are unchecked, and many such glasses soften or crystallise below 600 K.", "at_300_k_w_per_m_k": 0.145, "along_x_y_and_z_at_300_k_w_per_m_k": [0.142, 0.142, 0.151], "by_temperature_w_per_m_k": {"100 K": 0.134, "150 K": 0.14, "200 K": 0.143, "250 K": 0.144, "300 K": 0.145, "400 K": 0.146, "500 K": 0.146, "600 K": 0.146}}, "notes_on_the_results": {"remarks": ["1 of the 6 melts showed Bragg peaks at first, and ended amorphous only when cooled again, faster."]}, "run_times": ["r²SCAN+rVV10 relaxation, perturbation theory and Allen–Feldman sums in our DFT code (102 atoms): 3,016 s on 16 vCPUs (AMD EPYC)."]}